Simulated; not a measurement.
{"formula": "Ba2Au7Ge", "space_group": "P-4m2", "property": "Mössbauer parameters", "of": {"nucleus": "197Au"}, "method": {"name": "r²SCAN", "program": "dft", "known_error": "Those of linear gold(I) were 11 to 38% too small, and those of square-planar gold(III) up to 1.9 mm/s off, most of all where the measured one is near zero."}, "notes": ["Spin–orbit coupling is left out, which can move the gradients at and beside Au. In our tests it moved some heavy elements' by next to nothing, and Bi's in Bi₂Se₃ by over half.", "The line was fitted to shifts from −1.47 to +2.45 mm/s, so one outside that range may be further off."], "caution": "The crystal's structure or ground state is in some doubt; see the notes after the results.", "structure": {"cell": {"a": 4.841, "c": 10.424}, "sites": [["Ba", "2g", 0, 0.5, 0.243], ["Au", "1a", 0, 0, 0], ["Au", "1b", 0.5, 0.5, 0], ["Au", "1c", 0.5, 0.5, 0.5], ["Au", "2g", 0, 0.5, 0.6061], ["Au", "2g", 0, 0.5, 0.8664], ["Ge", "1d", 0, 0, 0.5]], "relaxed_in": "r²SCAN", "starting_structure": "a guess, made by putting other elements into a known structure and scaling its cell"}, "values": {"sites": {"Au1": {"isomer_shift_mm_per_s": null, "quadrupole_splitting_mm_per_s": 1.11, "Vzz_1e21_V_per_m2": 10.5, "asymmetry": 0, "Vzz_axis": "along c"}, "Au2": {"isomer_shift_mm_per_s": null, "quadrupole_splitting_mm_per_s": 1.28, "Vzz_1e21_V_per_m2": 12.1, "asymmetry": 0, "Vzz_axis": "along c"}, "Au3": {"isomer_shift_mm_per_s": null, "quadrupole_splitting_mm_per_s": 2.01, "Vzz_1e21_V_per_m2": 19.0, "asymmetry": 0, "Vzz_axis": "along c"}, "Au4": {"isomer_shift_mm_per_s": null, "quadrupole_splitting_mm_per_s": 0.52, "Vzz_1e21_V_per_m2": 4.84, "asymmetry": 0.26, "Vzz_axis": "at right angles to c"}, "Au5": {"isomer_shift_mm_per_s": null, "quadrupole_splitting_mm_per_s": -1.08, "Vzz_1e21_V_per_m2": -9.99, "asymmetry": 0.34, "Vzz_axis": "along c (towards a neighbouring Au)"}}}, "ground_state": {"method": "r²SCAN", "program": "dft", "energy_above_hull_meV_per_atom": 69, "magnetic_order": "none"}, "notes_on_the_results": {"notes": ["The parameters are for atoms at rest. Velocities are for the γ ray of 77.3 keV. The splitting has the sign of eQVzz, for the ground level's tabulated quadrupole moment Q of +547 mb (Stone, IAEA, INDC(NDS)-0833, 2021). A site's number counts its element's sites in the structure's order.", "At Au1 the isomer shift comes out as +3.40 mm/s.", "At Au2 the isomer shift comes out as +3.48 mm/s.", "At Au3 the isomer shift comes out as +2.70 mm/s.", "At Au4 the isomer shift comes out as +3.04 mm/s.", "At Au5 the isomer shift comes out as +2.82 mm/s.", "By Löwdin's projections in the DFT code, Au1's d orbitals hold 9.78 electrons, and dxy + dx²−y² − (dxz + dyz)/2 − dz² is 0.00, with z along the axis of Vzz; Au2's d orbitals hold 9.78 electrons, and dxy + dx²−y² − (dxz + dyz)/2 − dz² is +0.01, with z along the axis of Vzz; Au3's d orbitals hold 9.75 electrons, and dxy + dx²−y² − (dxz + dyz)/2 − dz² is −0.02, with z along the axis of Vzz. These counts move charge from anions to cations, so they compare only between sites with like neighbours, and to about 0.03 electron. A positive imbalance makes Vzz more positive, but uneven p orbitals, which aren't counted, often outweigh it.", "The isomer shift is against a source in Pt, from the density at the nucleus by a straight line that is fitted to the measured shifts of 12 sites. It misses those by nearly a fifth of their range, so the shift isn't given as a value.", "The remaining notes are on the crystal's structure and ground state.", "The crystal's relaxation moved far from the starting structure."]}, "run_times": {"this_property": ["r²SCAN single point with electric field gradients (10 atoms, 1,620 k-points): 97 s on 4 vCPUs (Intel Xeon).", "r²SCAN single point with electric field gradients on a coarser k-mesh as a check (10 atoms, 768 k-points): 2.0 min on 4 vCPUs (Intel Xeon).", "r²SCAN single point (10 atoms, 384 k-points): 30 s on 4 vCPUs (AMD EPYC).", "Together these used 16 vCPU-minutes."]}}